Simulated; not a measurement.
{"fragment": "HfCp(NH)Cl2", "formula": "HfC5H6NCl2", "abbreviations": {"Cp": "cyclopentadienyl, C5H5"}, "face": "HfN(100)", "about": "Part of a network of reactions for the thermal atomic layer deposition of HfN on itself. The slab was cut from the crystal at rev-vdW-DF2's lattice (a = 4.529 Å), and is 6.9 Å thick, with its lowest 50% of atoms held and Hf and N outermost. In rev-vdW-DF2 it had the lowest surface energy of 6 endings with the film's own formula, of 6 low-index faces that aren't polar, each in its smallest cell. In rev-vdW-DF2's tests of this slab with Cl, CO and an adatom, a finer k-mesh than the energies' moved an energy of adsorption by up to 0.02 eV (1.1%), a wider cell (where the site was the same) by 0.01 eV (0.6%), and more held layers by 0.07 eV (3.0%), where the percentages are of those energies' mean size. Its low work function can bring the program's warning of density in the vacuum, but 7.5 Å more vacuum moved the energies of NH₃, NH₂ and Br by at most 0.001 eV (0.1% of their binding). Vibrations are taken on a rigid slab, so by the reduced mass the stretch of a bond to one of its N, other than H's, can be a quarter or more too low.", "method": "Plane-wave PAW DFT. rev-vdW-DF2 made the structures and vibrations, from starts that learned potentials proposed, and r²SCAN+rVV10, optB88-vdW and RPBE are single points on those structures. optB88-vdW is close kin to rev-vdW-DF2, so their agreement shows little, and RPBE has no dispersion, so it binds large fragments too weakly. A star marks what is adsorbed. Each fragment is alone in its cell on a clean face, where a film that grows is crowded and rough. Energies are electronic, with no zero-point energy unless they say so. The slab is Hf40N40, with its lowest 40 atoms held, in a cell of 1.03 nm² by 25 Å, with a dipole correction. Its k-mesh is 2×2 shifted for structures and 3×3 for energies, which are extrapolated from a Gaussian smearing of 0.2 eV. Each energy had a search for lower electronic states. rev-vdW-DF2's also tested for a magnet, and the other methods have spin only where it found one. Free molecules and solids were relaxed in rev-vdW-DF2 too, in cells and meshes of their own, and each method has one cutoff for them and the slab. Atoms count as bonded within 1.22 times the sum of their covalent radii plus 0.1 Å, and hollows of different stacking aren't told apart. Wavenumbers are with the slab held still, so by the reduced mass the stretch of a bond to one of its atoms is too low, by up to about half where that atom is much the lighter.", "search": "The learned potential PET-MAD relaxed 112 starts, which were made by docking it at random sites. It then tried 96 changes to the lowest. Another learned potential relaxed 144 more starts. DFT relaxed 5 of the proposed structures.", "known_errors": ["Against 9 binding energies of H, O and small molecules on Ru, Rh and Ir, derived from measurements, the mean absolute error was 0.33 eV (29% of the mean size) in rev-vdW-DF2, 0.49 (43%) in r²SCAN+rVV10, 0.33 (29%) in optB88-vdW and 0.29 (25%) in RPBE. In rev-vdW-DF2, all of them were too strong. RPBE's error is mostly that of NH₃ and two alkanes, which it binds too weakly or not at all. In rev-vdW-DF2, 7 differences between them of over 0.2 eV (0.61 on average) were 25% off, and 100% had the right sign. So rev-vdW-DF2 missed our pass mark (0.2 eV and 25%, with differences under 50% off and 85% right in sign). Trends between faces are barely tested. No measured case had a halogen, a precursor or a large ligand, or was on Mo or a compound.", "In all 26 whole reactions that were checked against tabulated enthalpies (of metal halides, carbonyls and RuO₄), all four methods put the way from the gaseous precursor to the film too far uphill, by a mean 1.6 to 1.9 eV a molecule (47% to 57% of the mean size). Their spread doesn't show this error, and how it's shared among the steps is unknown.", "A random 75 early fragments were searched again, about three times as hard and from another seed. In rev-vdW-DF2 that found a state over 0.1 eV lower (3% of a mean formation energy) in 6 of them, by at most 0.8 eV. The larger ones among them had had about 50 to 65 starts on PET-MAD, where later ones have 112."], "first_starts_that_became_something_else_on_PET-MAD": {"HfCp(NH)Cl* + Cl*": 3, "HfH(cyclo[CCHCHCHCH])(NH)Cl* + Cl*": 1, "Hf([CH]1[CH][CH]2[CH][NH]2[CH]1)Cl2*": 1, "HfH(cyclo[CCHCHCHCH])(NH)Cl2*": 1}, "formation_energy_eV": {"reaction": "Hf(solid) + 5 CH4(g) + 2 HCl(g) + NH3(g) → HfCp(NH)Cl2* + 9.5 H2(g)", "rev-vdW-DF2": -2.06, "r²SCAN+rVV10": -2.25, "optB88-vdW": -2.58, "RPBE": 0.66, "range": "3.24 eV, 172% of their mean size (0.52 eV without RPBE)", "signs": "differ, but only by RPBE's"}, "in_rev-vdW-DF2": {"bonded": "Hf to 4 Hf and 1 N; C to 1 Hf; Cl to 1 Hf (×2); N to 1 Hf", "bonds_to_the_slab_Å": {"Hf1–N(s)": [2.25], "Hf1–Hf(s)": [3.13, 3.15, 3.41, 3.45], "C4–Hf(s)": [2.87], "Cl12–Hf(s)": [2.54], "Cl13–Hf(s)": [2.56], "N14–Hf(s)": [2.05]}, "own_bonds_Å": {"Hf1–C2": 2.52, "Hf1–C4": 2.47, "C2–C4": 1.43, "Hf1–C6": 2.54, "C4–C6": 1.43, "Hf1–C8": 2.57, "C6–C8": 1.41, "Hf1–C10": 2.56, "C2–C10": 1.41, "C8–C10": 1.43, "Hf1–Cl12": 2.82, "Hf1–Cl13": 2.64, "Hf1–N14": 2.03}, "bader_charge_e": -1.17, "bader_charges_e": {"Hf1": 1.96, "C2": -0.11, "C4": -0.3, "C6": -0.13, "C8": -0.14, "C10": -0.14, "Cl12": -0.73, "Cl13": -0.71, "N14": -1.41}, "work_function_eV": {"clean": 2.87, "with_it": 3.37}, "d_band_centre_of_the_bonded_atoms_when_clean_eV": 1.44, "largest_move_of_a_slab_atom_Å": 0.25, "wavenumbers_cm-1": "55 66 78 83 84 108 128 150 163 186 235 241 246 253 269 279 443 532 567 593 599 678 770 778 803 830 834 876 883 985 1001 1047 1055 1112 1238 1338 1359 1414 1422 2993 3129 3139 3147 3156 3437", "poses_and_their_eV_above_it_on_the_structures_mesh": [["Hf to 4 Hf and 1 N; C to 1 Hf; Cl to 1 Hf (×2); N to 1 Hf", 0.0], ["Hf to 4 Hf and 1 N; Cl to 1 Hf (×2); N to 1 Hf", 0.47], ["Hf to 4 Hf and 1 N; Cl to 1 Hf (×2); N to 2 Hf", 0.69]], "structure_Å": "Hf1 0.00 0.00 2.33; C2 1.82 1.25 3.54; H3 2.84 0.97 3.31; C4 1.03 2.19 2.80; H5 1.44 2.95 2.12; C6 -0.25 2.27 3.45; H7 -1.08 2.90 3.14; C8 -0.26 1.34 4.51; H9 -1.11 1.12 5.15; C10 1.02 0.71 4.57; H11 1.32 -0.06 5.28; Cl12 -2.72 0.72 2.48; Cl13 -1.31 -2.28 2.57; N14 1.64 -1.18 2.14; H15 2.32 -1.40 2.87; Hf(s) 0.80 1.92 -0.04; Hf(s) 1.84 -1.21 0.10; Hf(s) -2.31 0.88 -0.02; Hf(s) -1.27 -2.21 0.00; N(s) -0.24 -0.17 0.10"}, "run_times": ["a search for a fragment's poses with the learned potential PET-MAD (95 atoms): 781 s on 16 vCPUs (Intel Xeon).", "relaxations with a learned potential, and not DFT (95 atoms): 39 s on one shared H100.", "rev-vdW-DF2 relaxation of a slab, 6 runs (80 to 95 atoms): 41 to 956 s each on 16 vCPUs (AMD EPYC, Intel Xeon).", "rev-vdW-DF2 single point on a slab, with a search for lower electronic states, 3 runs (80 to 95 atoms): 50 to 641 s each on 16 vCPUs (AMD EPYC, Intel Xeon).", "r²SCAN+rVV10 single point on a slab, with a search for lower electronic states, 2 runs (80 to 95 atoms): 185 to 367 s each on 16 vCPUs (AMD EPYC).", "optB88-vdW single point on a slab, with a search for lower electronic states, 2 runs (80 to 95 atoms): 68 to 215 s each on 16 vCPUs (AMD EPYC, Intel Xeon).", "RPBE single point on a slab, with a search for lower electronic states, 2 runs (80 to 95 atoms): 60 to 256 s each on 16 vCPUs (AMD EPYC, Intel Xeon).", "rev-vdW-DF2 force constants of an adsorbate by finite differences in the DFT code, 3 runs (95 atoms): 536 to 595 s each on 16 vCPUs (AMD EPYC)."]}